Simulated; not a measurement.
{"formula": "AlMoO4", "space_group": "Cmmm", "property": "shifts of the vibrations at Γ with pressure", "method": {"name": "harmonic modes at Γ, from force constants by displacements in r²SCAN+U, in cells with 2% less and more volume, with the shape and atoms relaxed, in the same magnetic order", "program": "The DFT code, with our own scripts for the modes and their slopes", "known_error": "We haven't tested a magnet's slopes against measurement, but in 14 insulators without moments, half of 62 measured slopes, all under 10 cm⁻¹ per GPa, were met within 0.4."}, "notes": ["A Grüneisen parameter is −d ln ν/d ln V, and a slope is that times the frequency over the bulk modulus, both at zero pressure and 0 K.", "In our tests, two codes' Grüneisen parameters differed by up to 0.15 for lines above 170 cm⁻¹, and mostly by up to 0.4 for those from 90 to 150, and none under 90 was compared. For a line near 90 cm⁻¹ that pressure softens fast, they were −5.9 and −4.4.", "Polar modes are taken at their transverse frequencies.", "The remaining notes are on the crystal's structure and ground state.", "The gap in r²SCAN+U may be too narrow, but a U on Mo or W can also open a gap in a crystal that is really a metal.", "r²SCAN+U can choose the wrong magnetic order, or give one to a crystal that really has none.", "A U can give moments to a compound with one d electron that really has none, as it does the metal SrVO₃, and VO₂, whose ions really pair."], "caution": "The crystal's structure or ground state is in some doubt; see the notes after the results.", "structure": {"cell": {"a": 6.29, "b": 6.439, "c": 2.964}, "sites": [["Al", "2a", 0, 0, 0], ["Mo", "2c", 0.5, 0, 0.5], ["O", "4h", 0.1978, 0, 0.5], ["O", "4i", 0, 0.2914, 0]], "relaxed_in": "r²SCAN+U (U = 2.7 eV on Mo)", "starting_structure": "a calculated one from the Alexandria database"}, "values": {"highest_mode_slope_cm-1_per_GPa": 4.9, "highest_mode_gruneisen_parameter": 1.42, "least_gruneisen_parameter_of_modes_from_50_cm-1": -4.0, "modes": [{"frequency_cm-1": 140, "symmetry": "B1u", "allowed_in": "infrared", "gruneisen_parameter": 1.1, "slope_cm-1_per_GPa": 0.6, "kinetic_energy_and_motion": "Mo 43%, O 34%, Al 22%"}, {"frequency_cm-1": 166, "symmetry": "B1g", "allowed_in": "Raman", "gruneisen_parameter": -4.0, "slope_cm-1_per_GPa": -2.7, "kinetic_energy_and_motion": "O 100%"}, {"frequency_cm-1": 205, "symmetry": "B3u", "allowed_in": "infrared", "gruneisen_parameter": 2.56, "slope_cm-1_per_GPa": 2.1, "kinetic_energy_and_motion": "O 65%, Al 22%"}, {"frequency_cm-1": 357, "symmetry": "B2u", "allowed_in": "infrared", "gruneisen_parameter": 0.15, "slope_cm-1_per_GPa": 0.2, "kinetic_energy_and_motion": "O 71%, Mo 29%"}, {"frequency_cm-1": 383, "symmetry": "B1u", "allowed_in": "infrared", "gruneisen_parameter": 2.96, "slope_cm-1_per_GPa": 4.6, "kinetic_energy_and_motion": "Al 62%, O 38%; stretches Al–O"}, {"frequency_cm-1": 396, "symmetry": "B2g", "allowed_in": "Raman", "gruneisen_parameter": 1.78, "slope_cm-1_per_GPa": 2.9, "kinetic_energy_and_motion": "O 100%; stretches Al–O"}, {"frequency_cm-1": 437, "symmetry": "B3u", "allowed_in": "infrared", "gruneisen_parameter": 1.32, "slope_cm-1_per_GPa": 2.4, "kinetic_energy_and_motion": "Al 56%, O 23%, Mo 20%; stretches Al–O"}, {"frequency_cm-1": 462, "symmetry": "B2u", "allowed_in": "infrared", "gruneisen_parameter": 2.46, "slope_cm-1_per_GPa": 4.6, "kinetic_energy_and_motion": "Al 84%; stretches Al–O"}, {"frequency_cm-1": 472, "symmetry": "B1g", "allowed_in": "Raman", "gruneisen_parameter": 0.53, "slope_cm-1_per_GPa": 1.0, "kinetic_energy_and_motion": "O 100%"}, {"frequency_cm-1": 539, "symmetry": "B3g", "allowed_in": "Raman", "gruneisen_parameter": 1.21, "slope_cm-1_per_GPa": 2.6, "kinetic_energy_and_motion": "O 100%; stretches Mo–O"}, {"frequency_cm-1": 551, "symmetry": "B1u", "allowed_in": "infrared", "gruneisen_parameter": 1.56, "slope_cm-1_per_GPa": 3.5, "kinetic_energy_and_motion": "O 94%; stretches Mo–O"}, {"frequency_cm-1": 572, "symmetry": "B3u", "allowed_in": "infrared", "gruneisen_parameter": 1.75, "slope_cm-1_per_GPa": 4.1, "kinetic_energy_and_motion": "O 78%; stretches Mo–O"}, {"frequency_cm-1": 604, "symmetry": "Ag", "allowed_in": "Raman", "gruneisen_parameter": 2.15, "slope_cm-1_per_GPa": 5.3, "kinetic_energy_and_motion": "O 100%; stretches Mo–O and Al–O"}, {"frequency_cm-1": 697, "symmetry": "B2u", "allowed_in": "infrared", "gruneisen_parameter": 1.99, "slope_cm-1_per_GPa": 5.7, "kinetic_energy_and_motion": "O 88%; stretches Mo–O and Al–O"}, {"frequency_cm-1": 851, "symmetry": "Ag", "allowed_in": "Raman", "gruneisen_parameter": 1.42, "slope_cm-1_per_GPa": 4.9, "kinetic_energy_and_motion": "O 100%; stretches Mo–O and Al–O"}], "bulk_modulus_GPa": 245, "percent_change_of_axes_for_1_percent_of_volume": {"a": 0.31, "b": 0.32, "c": 0.37}}, "ground_state": {"method": "r²SCAN+U", "program": "dft", "energy_above_hull_meV_per_atom": 23, "magnetic_order": "antiferromagnetic"}, "notes_on_the_results": {"notes": ["A separate calculation of its harmonic spectrum, by frozen waves, found no imaginary mode at its own wavevectors.", "The remaining notes are on the crystal's structure and ground state.", "A U works against bonds between atoms of Mo or W, and favours moments in their place. In this crystal, atoms of Mo or W have moments, and their polyhedra share edges or faces. Not all such neighbours really bond. But if these do, their moments, their couplings and the gap may be false, and a form with shorter bonds may be more stable. An oxide may also seem much more stable than it is: of 36 with such moments, the U lowered the energy above the hull in 28, and by over 100 meV per atom in 11."]}, "run_times": {"this_property": ["r²SCAN+U relaxation in a fixed cell, 6 runs (12 atoms, 320 k-points, spin-polarised): from 8 s (1 step) to 14 s (4 steps) on 16 vCPUs, summing to 70 s.", "r²SCAN+U finite-difference Γ-point phonons with their ground state, 3 runs (12 atoms, 144 k-points, spin-polarised): 58 to 69 s each on 16 vCPUs (AMD EPYC), summing to 3.2 min.", "Together these used 70 vCPU-minutes."]}}